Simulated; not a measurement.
{"formula": "TlMo3Se3", "space_group": "P6_3/m", "property": "plasma frequency and Fermi velocity", "method": {"name": "r²SCAN+rVV10", "program": "The DFT code and BoltzTraP2 26.3.1", "known_error": "In our tests on 28 metals, its plasma frequencies missed the measured ones by 13% in the median and were mostly too high, most of all in the magnets Fe and FeSn, at 1.7 and 2.6 times the measured."}, "caution": "Some of these results are doubtful; see the notes after them.", "values": {"plasma_frequency_eV": null, "rms_fermi_velocity_1e5_m_per_s": null, "resistivity_times_mean_free_path_1e-16_ohm_m2": null}, "structure": {"cell": {"a": 8.982, "c": 4.483}, "sites": [["Tl", "2c", "1/3", "2/3", 0.25], ["Mo", "6h", 0.1509, -0.0323, 0.25], ["Se", "6h", -0.0662, 0.6341, 0.25]], "relaxed_in": "r²SCAN+rVV10", "starting_structure": "a calculated one from the Materials Project"}, "ground_state": {"method": "r²SCAN+rVV10", "program": "dft", "energy_above_hull_meV_per_atom": 0, "magnetic_order": "none"}, "notes_on_the_results": {"notes": ["The sums over the Fermi surface are at 300 K, without spin–orbit coupling. The plasma frequency is Drude's, unscreened. All electrons are taken to have one mean free path λ, which isn't calculated. Correlations that make electrons heavier are left out. The figures below failed a check, so they are only a guide, and aren't given as values.", "The plasma frequency is 0.14 eV in the ab plane and 2.08 along c, with a root mean square of 1.20. The root-mean-square velocity is 5.90 × 10⁵ m/s. On their own k-mesh, these sums have 0.036 states per eV and atom at the Fermi level.", "The resistivity times λ is 5400 × 10⁻¹⁶ Ω m² in the ab plane and 80.1 along c, with a harmonic mean of 233. A product of over 999 isn't given as a value, since it is only rough, and the k-mesh's noise can make it far too low.", "With under 0.02 states per eV and atom at the Fermi level the sums are unsure, since the k-meshes may miss or misjudge such small pockets of carriers.", "These figures aren't settled: between the two densest k-meshes that were used, the lowest, the middle and the highest plasma frequency differ by 0.01, 0.01 and 1.00 eV, and their root mean square by 48%.", "A plasma frequency under 0.2 eV may be mostly the k-mesh's noise.", "These figures fail our check of the slopes at some points, where the interpolated ones are about 30% too shallow.", "The remaining notes are on the crystal's structure and ground state.", "The crystal's relaxation moved far from the starting structure.", "The ground state's bands, in r²SCAN+rVV10, touch or overlap only slightly, and that functional can close a real gap."]}, "run_times": {"this_property": ["r²SCAN+rVV10 single point with band energies, 25 runs (14 atoms, 112 k-points): from 14 s (bands at 36 k-points) to 2.7 min (bands at 1,311 k-points) on 16 vCPUs, summing to 28 min.", "BoltzTraP2, band interpolation and Boltzmann transport, 5 runs (14 atoms, 3 bands): from 2 s (36 irreducible k-points) to 12 s (1,554 irreducible k-points) on 4 vCPUs (Intel Xeon), summing to 21 s.", "BoltzTraP2, band interpolation and Boltzmann transport, 2 runs (14 atoms, 3 bands): 65 s (4,230 irreducible k-points) and 9.5 min (11,802 irreducible k-points) on 32 vCPUs (AMD EPYC).", "Together these used 13 vCPU-hours."]}}